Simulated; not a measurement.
{"formula": "BaAl2O4", "space_group": "P2_12_12_1", "property": "band gap", "method": {"name": "HSE06, without phonons or spin–orbit coupling, but for the values that name the coupling", "program": "dft"}, "notes": ["HSE06's band edges were sought on its k-mesh, at points where the ground state's bands lie at or near their edges, and where its own levels pointed to a narrower gap. So a place that symmetry doesn't fix is usually taken from those bands, and is only rough.", "Coordinates of k are in the reciprocal axes of the conventional cell."], "values": {"band_gap_eV": 5.74, "gap_type": "indirect", "valence_top_at": "near k = (0.4, 0, 0)", "conduction_bottom_at": "Γ", "least_direct_gap_eV": 5.88, "least_direct_gap_at": "Γ", "band_gap_with_spin_orbit_eV": 5.74}, "measured": ["Measured on BaAl2O4 (P63): band gap 5.8 eV (approximate).", "Measured on BaAl2O4 (P63): optical gap 6.5 eV (roughly, at 10 K, by ultraviolet excitation spectroscopy, on a powder)."], "structure": {"cell": {"a": 5.226, "b": 8.827, "c": 9.04}, "sites": [["Ba", "4a", 0.0042, 0.004, 0.2523], ["Al", "4a", 0.0122, 0.3086, 0.9183], ["Al", "4a", 0.0154, 0.6993, 0.9166], ["O", "4a", 0.0705, 0.5038, 0.9209], ["O", "4a", 0.1416, 0.7634, 0.7482], ["O", "4a", 0.1826, 0.7734, 0.069], ["O", "4a", 0.1855, 0.775, 0.429]], "relaxed_in": "r²SCAN", "starting_structure": "a guess, made by putting other elements into another crystal's structure, and relaxing or resizing it with learned potentials"}, "ground_state": {"method": "r²SCAN", "program": "dft", "energy_above_hull_meV_per_atom": 0, "band_gap_eV": 4.69, "magnetic_order": "none"}, "notes_on_the_results": {"notes": ["Spin–orbit coupling doesn't change the gap in r²SCAN on this structure, and so is taken not to change HSE06's.", "The remaining notes are on the crystal's structure and ground state.", "The crystal's relaxation began in space group P2_1 with 28 atoms in the primitive cell, and ended within 0.03 Å of the higher symmetry of space group P2_12_12_1."], "on_the_method": {"known_error": "In our tests on crystals other than halides to which it gave 4 to 6 eV, HSE06 missed 14 measured band gaps by 0.4 eV on average, nearly always too narrow, and 28 edges of absorption by as much, either way."}}, "run_times": {"this_property": ["HSE06 single point with band energies (28 atoms, 12 k-points, bands at 6 k-points): 51 s on 16 vCPUs (AMD EPYC).", "r²SCAN+SOC single point with band energies (28 atoms, 24 k-points, with a search for the band edges over many further k-points): 2.2 min on 16 vCPUs (AMD EPYC).", "Together these used 49 vCPU-minutes.", "Of these, the runs added for a study of the band edges with spin–orbit coupling (methods run: r²SCAN+SOC) used 35 vCPU-minutes.", "A calculation may also rest on runs that weren't added for it."]}}